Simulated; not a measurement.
{"formula": "YPO4", "space_group": "I4_1/amd", "property": "point defect", "of": {"defect": "La on Y's site"}, "method": {"name": "r²SCAN supercell at one k-point, searched from several starting structures in PBEsol, relaxed in VASP, given its energies by single points in our DFT code, corrected for its size, and set against HSE06's band edges", "program": "VASP 6.6.1 for the supercells' structures, with our DFT code for their energies, our DFT code for the band edges and the permittivity, and pydefect 0.10.1 for the correction", "known_error": "This sort of defect wasn't checked systematically, but donors' levels deeper than 0.1 eV were 0.4 eV from measured ones on average, and anion vacancies' 0.6 eV; formation energies were 0.5 eV off for Schottky and Frenkel pairs, nearly all in halides, and a like calculation of neutral oxygen vacancies was 0.8 eV off. All those tests but the oxygen vacancies' had VASP's energies for the supercells, and not our DFT code's. The cells weren't relaxed again in our DFT code, which would usually change the energies only slightly."}, "notes": ["Charges from +2 to −2 were calculated, in a supercell of 72 atoms whose images lie 9.8 Å apart. There, at one mean-value k-point, away from Γ, VASP relaxed 15 defect structures with PBEsol, and then, with r²SCAN, the best at each charge that the defect held. A relaxation stops, often at its first step in the second functional, once it is predicted to gain under 4 meV more in the first or 8 meV in the second, and that gain is counted. One that runs out of steps may have up to 50 meV left. The size correction (after Kumagai and Oba) uses a static permittivity of 8.2 to 9.3 by axis.", "Where La has a partly filled d or f shell, its levels are less sure, since r²SCAN misplaces such a shell.", "O₂ is taken as no richer than at 1000 K and 1 bar, and all else is at 0 K.", "The remaining notes are on the crystal's structure and ground state.", "The gap in r²SCAN is typically 20 to 30% too narrow, by our tests."], "caution": "Some of these results are doubtful; see the notes after them.", "values": {"host_band_gap_eV": 7.82, "stable_charges": [0], "transition_levels": [], "formation_energy_with_fermi_level_at_valence_band_top_eV": {"0": 0.65, "-1": 8.6}, "formation_energy_with_fermi_level_in_mid_gap_eV": 0.65, "growth_for_these_energies": {"favours_the_defect": "most", "chemical_potentials_from_elements_at_0_K_eV": {"La": -3.65, "Y": -3.67}, "in_equilibrium_with": ["solid LaPO₄ from the Materials Project"]}}, "structure": {"origin_choice": 2, "cell": {"a": 6.904, "c": 6.026}, "sites": [["Y", "4a", 0, 0.75, 0.125], ["P", "4b", 0, 0.25, 0.375], ["O", "16h", 0, 0.0754, 0.2157]], "relaxed_in": "r²SCAN", "starting_structure": "a measured one from the Crystallography Open Database"}, "ground_state": {"method": "r²SCAN", "program": "our DFT code", "energy_above_hull_meV_per_atom": 0, "magnetic_order": "none"}, "notes_on_the_results": {"notes": ["Aligned by the mean electrostatic potential, HSE06's valence-band top lies 0.83 eV below r²SCAN's, and its conduction-band bottom 0.38 eV above r²SCAN's, whose gap is 6.61 eV with the supercell's settings. Unless it is said below, a deep level stays put while those edges move, so its depth changes by that edge's shift.", "The formation energies and levels are from single points in our DFT code with r²SCAN, at the same k-point, on the structures that VASP relaxed: the perfect cell's and the defect's at charges of 0 and −1, and also as the trapped hole distorts it. The elements' energies are our DFT code's too, as the chemical potentials are. The structures, the spins, the orbitals that decide which states count and the relaxation that follows a capture are VASP's. So are r²SCAN's own gap and band edges above, and the energy by which the perfect crystal traps a carrier, which therefore compares only roughly with the energies here.", "No negative state was found to be stable in the gap (though the crossing (0/−1) lies only 0.12 eV inside the conduction band).", "At a charge of 0, it has 8 O at 2.39 to 2.48 Å, where Y had 8 O at 2.31 to 2.38 Å. At a charge of +1 the defect has the localised hole. It is shared by two O, which close from 2.54 to 2.39 Å and hold 50% and 31% of its orbital.", "The following capture's numbers are only for information, and aren't settled, since the energy of one of its two charges isn't. At a charge of +1 the defect can capture an electron from the conduction-band bottom, which frees 7.30 eV. The atoms then move, by 2.4 amu^½ Å in mass-weighted distance, and give 1.14 eV to phonons, so the emission peaks at 6.15 eV. Of that relaxation, 0.39 eV is the correction for the cell's size, mostly for the ions' polarisation beyond it. The motion and its forces are only those within the cell. By the forces that set off that motion, the phonons' mean energy is 72 meV, and so the Huang–Rhys factor is 16. That makes the band 0.68 eV wide at half its height in the cold, and 0.72 eV at 300 K. The two states' parabolas cross 8.3 eV up, which is the classical barrier to capture without light. Any error in HSE06's gap passes into these energies.", "A hole traps itself beside it by 0.53 eV, and in the perfect crystal by 0.53 eV, both by VASP, so the defect hardly binds it, and the energy and levels at a charge of +1 aren't counted.", "These numbers aren't settled, and are only for information. With the Fermi level at the valence-band top, the formation energy came out at 0.13 eV at a charge of +1. A localised carrier's energy is from an orbital of the distorted cell without it, and moves with its band edge from r²SCAN to HSE06. Counted from the valence-band top, the runs put the level (+1/0) at 0.53 eV.", "At a charge of −1, where it isn't stable, the last carriers may be the band's own, which only so small a cell holds near the defect. An electron that might trap itself beside it wasn't sought. Only the nearest neighbours are listed, so longer bonds may be left out. HSE06 often makes so wide a gap too narrow, by a few tenths of an eV or, in the widest, by over 2 eV, so levels may lie further from one edge or both than is given, and one just inside the true gap may be missed. The edges' error also passes into the formation energies of charged states, and of those with a shallow or localised carrier.", "The remaining notes are on the crystal's structure and ground state.", "Learned potentials relaxed some other structures of this formula and put them higher, and DFT didn't calculate them, so one may still be lower."]}, "run_times": {"this_property": ["Our DFT code, r²SCAN single point, 5 runs: from 6 s (12 atoms, 4×4×4 k-mesh) to 42 s (72 atoms, 1 k-point, spin-polarised, charged cell) on 4 vCPUs, summing to 1.8 min.", "Our DFT code, HSE06 single point with band energies (12 atoms, 32 k-points, bands at 3 k-points): 19 s on 16 vCPUs (AMD EPYC).", "Our DFT code, r²SCAN single point with band energies, 2 runs (12 atoms, 5×5×5 k-mesh): 7 s (bands at 4 k-points) and 12 s (bands at 16 k-points) on 4 vCPUs.", "Our DFT code, r²SCAN DFPT Γ-point phonons, permittivity and Born charges with their ground state (12 atoms, 4×4×4 k-mesh, further k-points of its own for the field's response): 24 s on 16 vCPUs (Intel Xeon).", "pydefect, finite-size charge corrections, 19 runs: 2 to 3 s each on 4 vCPUs (AMD EPYC), summing to 46 s.", "Its runs, timed or not, include those on the perfect crystal, and any on an element, but not those behind its hull of competing phases."]}}